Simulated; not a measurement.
{"formula": "Ca3Fe2W2O12", "space_group": "Pm", "property": "effective masses", "method": {"name": "r²SCAN+U without spin–orbit coupling or phonons, as the bare bands' conductivity masses, averaged over each edge's carriers at 300 K", "program": "The DFT code and BoltzTraP2 26.3.1"}, "notes": ["A carrier's mass is the harmonic mean over directions.", "The distance to the next band is the least at one k-point, among the states within 0.1 eV of the edge.", "Spin–orbit coupling on its heavy atoms can change the masses markedly.", "The moments are held in their order, which a real crystal may have lost at 300 K. Another order, even of nearly the same energy, can halve or double a heavy mass.", "These masses can depend strongly on the U, and with the same U two codes differed by a quarter in one of our tests. Real carriers in such a crystal may hop as small polarons, which are left out.", "The remaining notes are on the crystal's structure and ground state.", "In our tests on oxides, the gap in r²SCAN with a U missed measured ones by 0.5 eV on average, and was about as often too wide as too narrow.", "r²SCAN+U can choose the wrong magnetic order, or give one to a crystal that really has none."], "caution": "Some of these results are doubtful; see the notes after them.", "values": {"electron_mass_mₑ": 2.3, "electron_masses_by_direction_mₑ": {"along b": 0.98, "at 22° from [10−1]": 5.5, "at 3° from [101]": 14}, "electron_density_of_states_mass_mₑ": 5.3, "effective_density_of_conduction_states_at_300_K_per_cm3": 3.1e+20, "distance_to_the_next_conduction_band_of_its_spin_eV": 0.02, "hole_mass_mₑ": 3.6, "hole_masses_by_direction_mₑ": {"along b": 1.8, "at 9° from a": 4.9, "at 9° from the normal to the ab plane": 12}, "hole_density_of_states_mass_mₑ": 6.0, "effective_density_of_valence_states_at_300_K_per_cm3": 3.7e+20, "distance_to_the_next_valence_band_of_its_spin_eV": 0.0}, "structure": {"cell": {"a": 5.443, "b": 5.454, "c": 7.653, "beta": 90.16}, "sites": [["Ca", "1a", 0, 0, 0], ["Ca", "1a", 0.0213, 0, 0.4993], ["Ca", "1b", 0.5023, 0.5, 0.5037], ["Fe", "1a", 0.512, 0, 0.2527], ["Fe", "1b", 0.0151, 0.5, 0.7502], ["W", "1a", 0.5166, 0, 0.7613], ["W", "1b", 0.0151, 0.5, 0.2412], ["O", "1a", 0.4263, 0, 0.9959], ["O", "1a", 0.5966, 0, 0.5086], ["O", "1b", 0.0936, 0.5, 0.0087], ["O", "1b", 0.9277, 0.5, 0.4971], ["O", "2c", 0.2618, 0.2554, 0.3051], ["O", "2c", 0.2706, 0.242, 0.7018], ["O", "2c", 0.7675, 0.2366, 0.7911], ["O", "2c", 0.7886, 0.2424, 0.2167]], "relaxed_in": "r²SCAN+U (U = 2.5 eV on Fe and 3 eV on W)", "starting_structure": "a calculated one from the Alexandria database"}, "ground_state": {"method": "r²SCAN+U", "program": "dft", "energy_above_hull_meV_per_atom": 70, "magnetic_order": "antiferromagnetic"}, "notes_on_the_results": {"notes": ["The magnetic cell is twice as large as the crystal's primitive cell. That folds the bands, so the next band can be the same one, brought from another wavevector.", "The remaining notes are on the crystal's structure and ground state.", "Learned potentials relaxed some other structures of this formula and put them higher, and DFT didn't calculate them, so one may still be lower."], "on_the_method": {"known_error": "We have no test on magnets or on bands as narrow as its holes', whose masses depend strongly on the functional and the U, and whose real carriers often hop as small polarons."}}, "run_times": {"this_property": ["r²SCAN+U single point with band energies, 8 runs (38 atoms, 96 k-points, spin-polarised): from 62 s (bands at 1 k-point) to 8.3 min (bands at 260 k-points) on 16 vCPUs (AMD EPYC), summing to 34 min.", "BoltzTraP2, band interpolation and Boltzmann transport (38 atoms, 32 bands, 536 irreducible k-points): 13 s on 4 vCPUs (AMD EPYC).", "Together these used 9.1 vCPU-hours."]}}